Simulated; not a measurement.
{"material": "amorphous SiO₂/largely crystalline HfO₂ with an oxide layer of 75% Th and 25% Mo", "family": "dipole layers between amorphous silica and largely crystalline hafnia", "design": {"dopant": "Mo", "codopant": "Th", "share": 75}, "added_cations_1e14_per_cm2": {"Mo": 1.81, "Th": 5.44}, "method": "Learned potentials made this structure. NEP89 quenched the two films, and PET-MAD relaxed them, and then, with every mass set to 25 u, melted the middle of the stack at 5000 K, held it at 3200 K for 4.5 ps, cooled it to 1400 K in 9 ps and then to 100 K, and relaxed it. r²SCAN at 500 eV (PAW, Γ point, dipole correction) then relaxed it for up to 12 steps, towards 0.12 eV/Å. Atoms tagged 0 stayed where the potentials put them, and those tagged 2 moved as one body. The undoped stacks' and crystalline oxides' values were calculated beforehand in the DFT code, with the same PAW files. A threshold shift is the vacuum step of a blank, which is the same stack with a layer of HfO₂, less this stack's.", "check_against_measurements": "This method missed its check: for six elements, differences between mean shifts were 0.32 V off, where 0.25 was allowed and predicting no change gives 0.44. That supports a large change's direction, and not its size. The other quantities are unchecked. No measured shift was compared for Mo. No measured shift was compared for Th.", "limits": "There is no silicon channel, gate metal or fixed charge, and the layer was put at the interface by hand. The potentials have no explicit long-range electrostatics. PET-MAD's energies favour large dipoles more than r²SCAN's do, so it probably exaggerates differences between layers. The slab's free faces can set its gap. The melt's height is fixed by an assumed volume for each oxide, which the added thickness mostly repeats.", "note": "This is one small glass. Its step scatters from glass to glass by 0.6 to 1.2 V, depending on the layer, so only the mean of many is a prediction. A state's shares are as the DFT code divides it among the atoms, and another division would give other shares.", "zero_of_the_shifts": "The blank only adds HfO₂ to HfO₂, which should shift nothing, yet its vacuum step lies 0.26 ± 0.05 V from that of the stack with no layer, for an unknown cause. So the zero of these shifts is unsure by about that much, and those from the blank were mostly more negative than the measured ones.", "threshold_shift_of_all_cells_V": {"mean": -0.302, "standard_error": 0.068, "cells": 125, "mean_from_the_stack_with_no_layer": -0.033}, "r2SCAN": {"vacuum_step_hafnia_less_silica_eV": -1.077, "slab_gap_eV": 2.988, "highest_filled_state_shares": {"O": 0.95, "Si": 0.0, "Hf": 0.03, "Mo": 0.0, "Th": 0.02}, "lowest_empty_state_shares": {"O": 0.4, "Si": 0.0, "Hf": 0.03, "Mo": 0.56, "Th": 0.0}, "threshold_shift_V": -0.351, "largest_force_left_eV_per_angstrom": 0.074, "dopants": {"Mo": {"effective_coordination_number": 4.26, "oxygen_bond_angstrom": 1.823, "share_of_its_oxygens_on_Si": 0.2, "share_of_its_oxygens_on_Hf": 0.7}, "Th": {"effective_coordination_number": 5.85, "oxygen_bond_angstrom": 2.341, "share_of_its_oxygens_on_Si": 0.14, "share_of_its_oxygens_on_Hf": 0.76}}, "Si_O_Si_bridges": 45, "oxygens_on_one_Si": 6, "O_O_bonds": 0}, "structure_from_the_learned_potentials": {"cell_angstrom": [10.5, 10.5, 30.0], "elements": "O Si Si Si O O O Si O O O Si Si O Si O Si Si Si O Si O O Si O O O Si Si O O O O O Si O O Si O O Si O O O O Si O O Si O O O O Si O Si O O O Si Si O O Si O O O O O O O O O O O O O O O Hf O O O Hf O O O Hf O O Hf O Hf O O O O Hf O O O Hf O O Hf O O Hf Hf Hf O O O Hf O Hf O O O O O Hf Hf Hf Hf O O O Hf Hf O O Hf O O O Hf Hf Hf O Hf O O O Mo O O O Th O O Th Mo O O O O O O Th O O Th Th O Th O O O O", "tags": "00111100000110111001000110100110001110100111110011010100111110001101111012212111111212121221211121122221122121122121221212122111122212221121222111111111111111111111111111", "positions_angstrom": [[3.377, 3.662, 5.869], [4.443, 4.417, 6.853], [7.157, 6.542, 9.012], [5.619, 1.686, 11.392], [7.85, 9.404, 11.494], [1.861, 9.03, 16.279], [4.053, 10.207, 8.318], [3.452, 9.07, 7.315], [10.32, 10.194, 5.683], [0.429, 7.787, 6.966], [9.6, 4.135, 7.18], [3.477, 8.211, 12.052], [4.758, 9.91, 9.767], [0.727, 4.237, 5.225], [5.455, 0.548, 14.257], [4.548, 0.644, 10.778], [0.663, 7.163, 11.216], [1.226, 7.245, 8.314], [0.24, 4.218, 8.299], [3.48, 4.718, 13.487], [5.361, 7.169, 6.797], [0.87, 9.965, 8.137], [9.397, 2.346, 5.192], [8.432, 7.924, 11.35], [0.727, 1.194, 10.053], [4.699, 8.564, 6.411], [8.457, 4.341, 11.751], [9.644, 3.925, 5.594], [10.428, 0.563, 8.813], [2.106, 7.366, 11.86], [8.984, 0.034, 9.396], [4.219, 6.012, 6.73], [7.773, 5.666, 7.825], [6.551, 6.678, 5.805], [1.438, 2.079, 11.221], [5.201, 3.07, 10.685], [9.994, 3.802, 9.642], [0.819, 9.331, 6.637], [5.539, 1.604, 13.014], [2.749, 7.837, 8.152], [1.814, 3.294, 6.072], [8.268, 7.467, 9.771], [2.045, 1.98, 16.763], [3.182, 9.291, 13.175], [5.919, 4.9, 12.571], [4.348, 5.374, 12.332], [6.019, 4.172, 6.46], [0.948, 5.666, 8.41], [7.63, 10.436, 10.259], [6.357, 9.838, 9.435], [9.992, 1.498, 7.559], [9.943, 7.964, 11.917], [1.41, 1.772, 5.662], [3.902, 3.769, 9.985], [2.364, 9.515, 6.187], [7.235, 5.285, 6.315], [4.554, 7.027, 12.596], [2.571, 2.942, 10.407], [0.679, 7.773, 9.729], [9.986, 4.218, 11.206], [7.172, 5.317, 11.644], [4.112, 3.984, 8.378], [5.928, 7.349, 8.325], [10.37, 1.303, 5.978], [6.645, 5.482, 10.126], [0.314, 3.055, 11.923], [1.483, 3.366, 7.67], [7.141, 1.341, 10.911], [4.117, 8.673, 10.618], [0.272, 5.609, 11.346], [3.83, 5.186, 10.807], [8.346, 4.826, 5.199], [4.816, 3.119, 16.426], [3.433, 5.357, 22.991], [10.432, 0.106, 22.988], [0.025, 2.341, 19.272], [6.932, 7.884, 22.8], [5.786, 5.04, 18.63], [6.022, 9.55, 13.764], [3.315, 9.502, 20.705], [5.304, 6.048, 21.091], [2.023, 3.987, 20.886], [1.249, 5.293, 16.32], [10.433, 3.883, 24.376], [7.182, 0.159, 19.572], [8.681, 2.59, 24.748], [5.978, 5.401, 15.478], [1.682, 1.22, 23.27], [7.814, 7.76, 14.495], [5.182, 7.842, 24.756], [3.433, 3.882, 24.373], [8.781, 1.433, 21.188], [5.184, 1.219, 23.27], [9.004, 10.105, 13.927], [1.548, 6.531, 21.145], [6.879, 7.765, 19.492], [3.431, 2.631, 22.787], [6.961, 2.107, 20.438], [3.579, 3.287, 18.953], [1.686, 5.03, 24.807], [3.432, 0.104, 22.984], [8.683, 6.475, 23.288], [1.682, 2.589, 24.741], [0.193, 7.86, 18.597], [7.058, 5.829, 19.925], [8.683, 10.286, 24.804], [10.433, 5.359, 22.995], [6.932, 0.448, 17.601], [10.432, 9.139, 24.383], [3.873, 1.784, 17.605], [6.672, 0.712, 15.38], [5.183, 2.588, 24.742], [10.425, 2.635, 22.789], [10.463, 9.015, 17.002], [5.183, 5.028, 24.806], [10.496, 7.696, 20.56], [10.424, 7.886, 22.801], [8.68, 7.843, 24.762], [5.133, 1.816, 21.179], [6.931, 2.632, 22.788], [5.879, 8.341, 16.124], [8.682, 1.222, 23.273], [7.046, 9.071, 20.86], [5.185, 6.471, 23.284], [6.934, 3.882, 24.376], [5.186, 9.541, 21.28], [3.463, 6.116, 17.656], [7.864, 3.876, 20.256], [10.421, 1.857, 17.266], [3.433, 9.138, 24.379], [6.935, 5.358, 22.992], [1.684, 10.285, 24.801], [10.398, 0.39, 20.372], [5.182, 10.284, 24.802], [1.68, 7.843, 24.754], [8.684, 5.03, 24.808], [5.737, 7.13, 14.585], [3.203, 2.337, 20.662], [6.933, 9.137, 24.382], [3.534, 8.051, 19.433], [1.683, 6.472, 23.284], [6.934, 0.104, 22.988], [3.43, 7.882, 22.799], [8.336, 9.561, 16.624], [7.732, 9.478, 14.839], [3.845, 7.02, 15.203], [7.57, 6.812, 12.168], [6.169, 2.211, 18.502], [7.005, 3.987, 17.101], [8.922, 6.324, 21.07], [4.949, 0.025, 17.488], [10.295, 4.045, 20.723], [10.232, 5.566, 17.239], [1.248, 9.33, 20.771], [1.934, 1.235, 12.487], [9.134, 9.269, 20.807], [0.481, 5.26, 18.883], [9.647, 3.907, 16.629], [0.101, 0.409, 15.839], [3.895, 8.326, 17.136], [9.841, 7.081, 16.323], [3.293, 0.617, 19.458], [3.488, 4.831, 15.74], [1.935, 0.214, 14.444], [8.356, 1.84, 17.25], [3.433, 5.665, 19.828], [8.37, 5.548, 18.132], [4.04, 0.678, 15.013], [1.557, 1.304, 21.24], [10.378, 0.035, 18.378]]}, "structure_after_r2SCAN": {"cell_angstrom": [10.5, 10.5, 30.0], "elements": "O Si Si Si O O O Si O O O Si Si O Si O Si Si Si O Si O O Si O O O Si Si O O O O O Si O O Si O O Si O O O O Si O O Si O O O O Si O Si O O O Si Si O O Si O O O O O O O O O O O O O O O Hf O O O Hf O O O Hf O O Hf O Hf O O O O Hf O O O Hf O O Hf O O Hf Hf Hf O O O Hf O Hf O O O O O Hf Hf Hf Hf O O O Hf Hf O O Hf O O O Hf Hf Hf O Hf O O O Mo O O O Th O O Th Mo O O O O O O Th O O Th Th O Th O O O O", "tags": "00111100000110111001000110100110001110100111110011010100111110001101111012212111111212121221211121122221122121122121221212122111122212221121222111111111111111111111111111", "positions_angstrom": [[3.377, 3.662, 5.869], [4.443, 4.417, 6.853], [7.162, 6.547, 9.013], [5.697, 1.759, 11.326], [7.92, 9.46, 11.457], [2.38, 9.558, 16.156], [4.053, 10.207, 8.318], [3.452, 9.07, 7.315], [10.32, 10.194, 5.683], [0.429, 7.787, 6.966], [9.6, 4.135, 7.18], [3.56, 8.315, 12.052], [4.788, 9.945, 9.752], [0.727, 4.237, 5.225], [5.911, 0.726, 14.204], [4.635, 0.686, 10.763], [0.734, 7.205, 11.247], [1.226, 7.245, 8.314], [0.24, 4.218, 8.299], [3.564, 4.933, 13.578], [5.361, 7.169, 6.797], [0.87, 9.965, 8.137], [9.397, 2.346, 5.192], [8.447, 7.961, 11.349], [0.717, 1.238, 10.028], [4.699, 8.564, 6.411], [8.547, 4.518, 11.801], [9.644, 3.925, 5.594], [10.428, 0.563, 8.813], [2.134, 7.538, 11.934], [9.001, 0.001, 9.349], [4.219, 6.012, 6.73], [7.773, 5.666, 7.825], [6.551, 6.678, 5.805], [1.462, 2.159, 11.144], [5.205, 3.12, 10.642], [9.984, 3.872, 9.658], [0.819, 9.331, 6.637], [5.708, 1.754, 12.951], [2.749, 7.837, 8.152], [1.814, 3.294, 6.072], [8.277, 7.458, 9.788], [2.653, 2.491, 16.598], [3.424, 9.464, 13.13], [5.949, 4.912, 12.562], [4.408, 5.489, 12.357], [6.019, 4.172, 6.46], [0.948, 5.666, 8.41], [7.653, 10.461, 10.211], [6.382, 9.842, 9.409], [9.992, 1.498, 7.559], [9.947, 7.92, 11.919], [1.41, 1.772, 5.662], [3.906, 3.846, 9.988], [2.364, 9.515, 6.187], [7.235, 5.285, 6.315], [4.665, 7.136, 12.506], [2.522, 3.075, 10.308], [0.716, 7.778, 9.742], [10.054, 4.296, 11.221], [7.191, 5.387, 11.673], [4.112, 3.984, 8.378], [5.928, 7.349, 8.325], [10.37, 1.303, 5.978], [6.674, 5.508, 10.149], [0.326, 3.075, 11.909], [1.483, 3.366, 7.67], [7.201, 1.402, 10.801], [4.12, 8.72, 10.568], [0.446, 5.624, 11.361], [3.848, 5.239, 10.845], [8.346, 4.826, 5.199], [5.414, 3.536, 16.264], [4.174, 6.078, 22.85], [11.173, 0.828, 22.847], [0.7, 3.004, 19.043], [7.673, 8.606, 22.659], [6.401, 5.676, 18.542], [6.484, 9.774, 13.654], [4.065, 10.061, 20.607], [6.069, 6.798, 20.97], [2.763, 4.679, 20.695], [1.776, 5.656, 16.276], [11.174, 4.604, 24.235], [7.96, 0.819, 19.446], [9.422, 3.311, 24.607], [6.518, 5.828, 15.314], [2.423, 1.941, 23.129], [8.343, 8.068, 14.375], [5.923, 8.563, 24.615], [4.174, 4.603, 24.232], [9.547, 2.185, 21.038], [5.925, 1.94, 23.129], [9.495, 10.407, 13.82], [2.319, 7.269, 21.009], [7.658, 8.445, 19.319], [4.172, 3.352, 22.646], [7.682, 2.759, 20.266], [4.22, 3.851, 18.746], [2.427, 5.751, 24.666], [4.173, 0.825, 22.844], [9.423, 7.196, 23.146], [2.423, 3.31, 24.6], [0.808, 8.566, 18.515], [7.763, 6.501, 19.746], [9.424, 11.007, 24.663], [11.174, 6.08, 22.854], [7.588, 0.985, 17.477], [11.172, 9.86, 24.242], [4.472, 2.269, 17.487], [7.191, 1.023, 15.197], [5.924, 3.31, 24.601], [11.166, 3.356, 22.648], [11.002, 9.611, 16.9], [5.924, 5.75, 24.665], [11.21, 8.364, 20.455], [11.164, 8.607, 22.66], [9.421, 8.564, 24.621], [5.864, 2.535, 21.031], [7.672, 3.354, 22.647], [6.461, 8.718, 15.979], [9.423, 1.944, 23.132], [7.79, 9.719, 20.716], [5.926, 7.192, 23.143], [7.675, 4.603, 24.234], [5.94, 10.254, 21.136], [3.981, 6.721, 17.579], [8.57, 4.532, 20.0], [11.001, 2.471, 17.074], [4.174, 9.859, 24.238], [7.676, 6.079, 22.851], [2.425, 11.006, 24.66], [11.112, 1.05, 20.206], [5.922, 11.006, 24.661], [2.421, 8.564, 24.613], [9.425, 5.752, 24.667], [6.234, 7.527, 14.389], [3.912, 2.977, 20.502], [7.674, 9.858, 24.241], [4.304, 8.685, 19.28], [2.424, 7.193, 23.143], [7.674, 0.826, 22.847], [4.171, 8.604, 22.658], [8.882, 9.995, 16.535], [8.25, 9.778, 14.767], [4.376, 7.455, 15.105], [7.491, 6.927, 12.214], [6.848, 2.796, 18.365], [7.577, 4.537, 16.954], [9.611, 7.009, 20.939], [5.624, 0.538, 17.456], [11.007, 4.609, 20.582], [10.756, 6.15, 17.123], [1.974, 10.036, 20.61], [2.149, 1.353, 12.319], [9.859, 9.963, 20.728], [0.965, 5.97, 18.796], [10.111, 4.493, 16.513], [0.614, 0.957, 15.68], [4.477, 8.915, 16.931], [10.528, 7.664, 16.17], [3.976, 1.223, 19.401], [3.978, 5.301, 15.791], [2.417, 0.613, 14.369], [8.938, 2.372, 16.962], [4.181, 6.325, 19.734], [8.926, 6.24, 17.895], [4.563, 0.697, 15.079], [2.202, 2.077, 21.092], [10.964, 0.695, 18.222]]}, "run_times": ["melt and quench of 2 cells with the learned potential PET-MAD, 64 runs (170 atoms): 2,316 to 6,025 s each on 4 vCPUs (AMD EPYC, Intel Xeon).", "r²SCAN relaxation, 127 runs (170 atoms): 137 to 1,621 s each on 16 vCPUs (AMD EPYC, Intel Xeon).", "HSE06 single point, 4 runs (170 atoms): 528 to 2,302 s each on 16 vCPUs (AMD EPYC, Intel Xeon)."]}